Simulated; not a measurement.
{"fragment": "H2", "formula": "H2", "covered_by": "O*, 18 in the cell, or 14.5 a nm²", "face": "tetragonal MoSi₂(112)", "about": "Part of a network of reactions for the thermal atomic layer deposition of MoSi2 on itself. The slab was cut from the crystal at rev-vdW-DF2's lattice (a = 3.215, c = 7.867 Å), and is 8.3 Å thick, with its lowest 57% of atoms held and Si outermost. In rev-vdW-DF2 it had the lowest surface energy of 19 endings of 9 low-index faces that aren't polar, each in its smallest cell, at chemical potentials midway between those of the film's equilibria with its two neighbouring solids. In rev-vdW-DF2's tests of this slab with Cl, CO and an adatom, a finer k-mesh than the energies' moved an energy of adsorption by up to 0.02 eV (1.8%), a wider cell (where the site was the same) by 0.03 eV (2.3%), and more held layers by 0.09 eV (7.4%), where the percentages are of those energies' mean size. Its outer atoms shift off their symmetric places, in patterns that lie within 0.02 eV a cell of one another. The film is taken to be this form of the crystal, though it may grow in another, or be amorphous.", "method": "Plane-wave PAW DFT in our DFT code. rev-vdW-DF2 made the structures and vibrations, from starts that learned potentials proposed, and r²SCAN+rVV10, optB88-vdW and RPBE are single points on those structures. optB88-vdW is close kin to rev-vdW-DF2, so their agreement shows little. RPBE has no dispersion, so it binds large fragments too weakly, to the slab and to each other. A star marks what is adsorbed. Energies are electronic, with no zero-point energy unless they say so. PET-MAD ran with D3 dispersion. The slab is Mo24Si60, with its lowest 48 atoms held, in a cell of 1.24 nm² by 25 Å, with a dipole correction. Its k-mesh is 2×2 shifted for structures and 3×3 for energies, which are extrapolated from a Gaussian smearing of 0.2 eV. Each energy had a search for lower electronic states. rev-vdW-DF2's also tested for a magnet, and the other methods have spin only where it found one. In a bond or a structure the slab's atoms are marked (s) and the layer's (l), and z is from the slab's highest atom under the layer alone. Atoms count as bonded within 1.22 times the sum of their covalent radii plus 0.1 Å, and hollows of different stacking aren't told apart. Wavenumbers are with the slab held still, so by the reduced mass the stretch of a bond to one of its atoms is too low, by up to about half where that atom is much the lighter. The layer is held still too, so the stretch of a heavy atom's bond to one of its light atoms can be several times too low. The layer's copies are spectators, and whatever the equation names is added to them. Every structure has that same count, which stay whole on the slab but are arranged anew, and its energy is taken against the layer alone, as its own search arranged it, which needn't be the lowest way. What is added can squeeze the spectators into the rest of a small cell, which can cost more than on a wide face at this coverage. Only a metal atom that is added, bare or in a complex, may bond to spectators, and not if one of its ligands is their like. Any other bond to one counts as another species, and so as another step. Whether such a layer would form, or last at a process's temperature, isn't tested here.", "the_layer_alone_in_rev-vdW-DF2": {"copies_by_their_bonds": {"O to 2 Si": 11, "O to 1 Mo and 2 Si": 6, "O to 1 Mo and 1 Si": 1}, "it_rebuilds_the_face": "It moves atoms of the slab by up to about 1.6 Å."}, "known_errors": ["Against 9 binding energies of H, O and small molecules on Ru, Rh and Ir, derived from measurements, the mean absolute error was 0.33 eV (29% of the mean size) in rev-vdW-DF2, 0.49 (43%) in r²SCAN+rVV10, 0.33 (29%) in optB88-vdW and 0.29 (25%) in RPBE. In rev-vdW-DF2, all of them were too strong. RPBE's error is mostly that of NH₃ and two alkanes, which it binds too weakly or not at all. In rev-vdW-DF2, 7 differences between them of over 0.2 eV (0.61 on average) were 25% off, and 100% had the right sign. So rev-vdW-DF2 missed our pass mark (0.2 eV and 25%, with differences under 50% off and 85% right in sign). Trends between faces are barely tested. No measured case had a halogen, a precursor or a large ligand, or was on Mo or a compound.", "That check is of clean faces. Among spectators only two values were checked, water's binding among O on Ru and CO's barrier to burning among O on Rh (with 0.44 of a layer, against the measured 0.5), and the mean absolute error was 0.18 eV (20% of the mean size) in rev-vdW-DF2, 0.33 (37%) in r²SCAN+rVV10, 0.18 (21%) in optB88-vdW and 0.27 (30%) in RPBE. These are too few for a pass.", "A lower arrangement may exist. A fragment that is no step's reactant has seldom had such a start.", "Of 161 random states and tops on covered faces, a search twice as long from another seed found one lower by over 0.1 eV for 29 (18%), by 1.12 eV at most, and only a higher one for 25. It found one for 1 of the 2 that had none.", "In 14 random cases with no spin in the narrower cells, VASP's r²SCAN+rVV10 gave the saddles' heights over their two ends within 0.008 eV of this program's on average (1.0% of their mean size), and 0.04 eV at worst."], "search": "The learned potential PET-MAD relaxed 56 starts, and then 32 changes to the lowest. The starts brought the free molecule down onto the layer or into a hole in it, or took its poses from the clean face, so a lower form may lie behind a barrier. Another learned potential relaxed the lowest again. DFT relaxed 5 of the proposed structures.", "reaction": "H2(g) → H2*", "its_energy_eV": {"covered": {"rev-vdW-DF2": -0.09, "r²SCAN+rVV10": -0.1, "optB88-vdW": -0.12, "RPBE": 0.03, "range": "0.15 eV, of values near zero (0.03 eV without RPBE)", "signs": "too near zero to tell"}, "clean": {"rev-vdW-DF2": -0.06, "r²SCAN+rVV10": -0.06, "optB88-vdW": -0.08, "RPBE": 0.02}}, "rise_from_the_clean_face_eV": {"rev-vdW-DF2": -0.03, "r²SCAN+rVV10": -0.04, "optB88-vdW": -0.04, "RPBE": 0.01, "range": "0.05 eV, of values near zero (0.01 eV without RPBE)", "signs": "too near zero to tell"}, "in_rev-vdW-DF2": {"bonded": "it lies clear of the slab", "bonded_on_the_clean_face": "no bond to the slab", "bonds_to_the_slab_Å": "none, and the nearest contact is 3.10 Å", "own_bonds_Å": {"H1–H2": 0.75}, "bader_charge_e": 0.0, "bader_charges_e": {"H1": -0.0, "H2": 0.01}, "work_function_eV": {"the_layer_alone": 6.2, "with_it": 6.16}, "wavenumbers_cm-1": "115 146 174 185 350 4255", "to_the_nearest_spectators_Å": ["H2–O(l) 2.90", "H1–O(l) 2.99", "H2–O(l) 3.07"], "structure_Å": "H1 0.00 0.00 2.12; H2 -0.66 -0.15 1.79; O(l) -1.48 -2.54 0.36; O(l) 2.17 0.84 0.24; O(l) -2.68 0.68 -0.38"}, "notes_on_the_results": {"doubts": ["H2*, with the layer, moves an atom of the slab by about 1.64 Å, so it doesn't simply lie on the face as that was cut."]}, "run_times": ["a search for a fragment's layers with the learned potential PET-MAD (105 atoms): 2,355 s on 16 vCPUs (AMD EPYC).", "anneals by molecular dynamics, and relaxations with a learned potential, and not DFT (102 atoms): 101 s on one shared H100.", "relaxations with a learned potential, and not DFT, 2 runs (102 to 104 atoms): 1 to 2 s each on one shared H100.", "rev-vdW-DF2 relaxation of a slab in our DFT code, 8 runs (102 to 104 atoms): 59 to 393 s each on 16 vCPUs (AMD EPYC, Intel Xeon).", "rev-vdW-DF2 single point on a slab in our DFT code, with a search for lower electronic states, 3 runs (102 to 104 atoms): 22 to 556 s each on 16 vCPUs (AMD EPYC, Intel Xeon).", "a search for a fragment's poses with the learned potential PET-MAD (86 atoms): 152 s on 16 vCPUs (AMD EPYC).", "a search for a fragment's poses among spectators with the learned potential PET-MAD (104 atoms): 603 s on 16 vCPUs (Intel Xeon).", "r²SCAN+rVV10 single point on a slab in our DFT code, with a search for lower electronic states, 2 runs (102 to 104 atoms): 142 to 192 s each on 16 vCPUs (AMD EPYC, Intel Xeon).", "optB88-vdW single point on a slab in our DFT code, with a search for lower electronic states, 2 runs (102 to 104 atoms): 37 to 82 s each on 16 vCPUs (AMD EPYC, Intel Xeon).", "RPBE single point on a slab in our DFT code, with a search for lower electronic states, 2 runs (102 to 104 atoms): 32 to 33 s each on 16 vCPUs (AMD EPYC).", "rev-vdW-DF2 force constants of an adsorbate by finite differences in our DFT code (104 atoms): 153 s on 16 vCPUs (AMD EPYC)."]}